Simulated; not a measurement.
{"formula": "Sr3Cr2TiO9", "space_group": "C2", "property": "phonon spectrum", "method": {"name": "harmonic phonons by finite displacements in r²SCAN+U", "program": "The DFT code for the forces and phonopy 4.13 for the interpolation, with our own scripts for the force constants and sums", "known_error": "In our tests of r²SCAN on magnetic insulators, mostly with a U, the highest optical frequency at Γ, without any longitudinal shift, was typically 1% from the measured one and at worst 35% (17 crystals), and the entropy, which lacks the spins' part, up to 22% too low (4)."}, "notes": ["The force constants are from frozen waves at 6 distinct wavevectors, on a superlattice that is at least 10 Å across.", "The LO–TO splitting is from Born charges and ε∞ found by perturbation theory with PBEsol+U, on the crystal as relaxed in PBEsol+U, with a U of 2.8 eV on Cr, so the longitudinal modes and the highest frequency are less sure than the rest.", "The sums over the modes are given whether or not the crystal survives to each temperature, and leave out anharmonicity, thermal expansion and the spins' part.", "An instability between the calculated wavevectors could be missed, as could a weak one to a uniform strain.", "The Debye temperature is that of a Debye spectrum with the same mean frequency, and can lie far from the usual one, which rests on the sound waves.", "The dispersion's lines are in the reciprocal axes of the conventional cell, and run from Γ up to the wave that doubles the primitive cell. A point with * is interpolated, which is least sure for the lowest branches, and can make a real mode imaginary. At ζ = 0 the longitudinal modes have their shift for that direction.", "Wavevectors q are in the reciprocal axes of the conventional cell.", "The remaining notes are on the crystal's structure and ground state.", "The crystal's structure is within 0.1 Å of space group C2/m.", "r²SCAN+U can choose the wrong magnetic order, or give one to a crystal that really has none.", "With a U, an order of the d orbitals can distort a crystal far more than it really does."], "caution": "Some of these results are doubtful; see the notes after them.", "values": {"has_imaginary_modes": false, "highest_frequency_cm-1": 820, "optical_frequencies_at_gamma_cm-1": [123, 127, 130, 131, 133, 135, 138, 156, 161, 164, 165, 166, 169, 171, 177, 217, 250, 250, 295, 306, 306, 344, 364, 366, 371, 382, 382, 411, 427, 436, 443, 478, 478, 507, 509, 542, 542, 554, 571, 581, 729, 815], "frequencies_at_zone_boundary_cm-1": {"q = (0, 0, 1/2)": [66, 68, 78, 88, 90, 95, 96, 127, 133, 148, 148, 150, 181, 188, 190, 190, 221, 225, 235, 238, 282, 289, 323, 334, 346, 347, 362, 372, 412, 413, 419, 435, 456, 458, 483, 485, 504, 520, 546, 548, 563, 583, 696, 737, 816], "q = (1/2, 1/2, 0)": [100, 106, 109, 112, 117, 121, 123, 125, 127, 135, 190, 194, 197, 214, 219, 237, 238, 256, 261, 264, 288, 291, 325, 330, 333, 344, 352, 364, 379, 395, 400, 455, 462, 467, 483, 498, 505, 510, 537, 542, 562, 575, 707, 755, 795], "q = (1, 0, 0)": [105, 109, 111, 113, 116, 119, 124, 124, 128, 137, 144, 194, 199, 215, 219, 239, 247, 253, 255, 292, 293, 305, 328, 338, 339, 347, 352, 365, 383, 392, 401, 466, 469, 469, 477, 501, 504, 518, 526, 538, 538, 596, 695, 754, 791], "q = (1/2, 1/2, 1/2)": [114, 116, 117, 119, 121, 122, 124, 137, 142, 166, 172, 180, 187, 205, 216, 219, 230, 252, 261, 271, 279, 292, 320, 326, 329, 339, 349, 358, 372, 407, 416, 423, 432, 484, 491, 501, 507, 523, 530, 535, 552, 576, 711, 728, 800], "q = (1, 0, 1/2)": [115, 116, 116, 119, 120, 122, 122, 132, 159, 163, 172, 180, 183, 210, 216, 223, 234, 246, 268, 288, 291, 303, 322, 326, 327, 346, 346, 367, 375, 403, 414, 437, 438, 481, 489, 498, 499, 511, 532, 549, 567, 578, 678, 775, 790]}, "dispersion_cm-1": {"(ζ, 0, 0)": {"ζ = 0": [0, 0, 0, 123, 127, 130, 131, 133, 135, 156, 157, 163, 165, 166, 168, 171, 176, 181, 242, 250, 295, 305, 306, 344, 362, 366, 366, 381, 382, 409, 427, 436, 443, 446, 478, 481, 507, 509, 542, 545, 569, 581, 649, 761, 815], "ζ = 1/2*": [74, 84, 117, 118, 122, 124, 129, 131, 135, 139, 180, 182, 185, 193, 196, 199, 225, 232, 247, 275, 283, 294, 312, 323, 328, 343, 362, 371, 395, 403, 426, 439, 455, 470, 479, 489, 503, 514, 535, 546, 546, 598, 674, 758, 801], "ζ = 1": [105, 109, 111, 113, 116, 119, 124, 124, 128, 137, 144, 194, 199, 215, 219, 239, 247, 253, 255, 292, 293, 305, 328, 338, 339, 347, 352, 365, 383, 392, 401, 466, 469, 469, 477, 501, 504, 518, 526, 538, 538, 596, 695, 754, 791]}, "(0, ζ, 0)": {"ζ = 0": [0, 0, 0, 127, 127, 129, 132, 133, 135, 138, 161, 161, 164, 166, 169, 171, 177, 180, 217, 250, 291, 302, 306, 343, 364, 365, 371, 376, 382, 411, 425, 436, 442, 463, 478, 478, 507, 509, 542, 554, 571, 581, 700, 729, 815], "ζ = 1/2*": [93, 103, 114, 118, 120, 121, 129, 130, 140, 156, 159, 168, 196, 223, 228, 234, 243, 257, 258, 274, 278, 283, 319, 327, 334, 341, 345, 367, 376, 422, 427, 437, 441, 484, 486, 495, 506, 512, 526, 545, 558, 571, 723, 735, 804], "ζ = 1": [105, 109, 111, 113, 116, 119, 124, 124, 128, 137, 144, 194, 199, 215, 219, 239, 247, 253, 255, 292, 293, 305, 328, 338, 339, 347, 352, 365, 383, 392, 401, 466, 469, 469, 477, 501, 504, 518, 526, 538, 538, 596, 695, 754, 791]}, "(0, 0, ζ)": {"ζ = 0": [0, 0, 0, 123, 127, 131, 131, 133, 135, 140, 156, 163, 165, 166, 168, 171, 176, 177, 229, 250, 295, 304, 306, 344, 362, 366, 371, 381, 382, 411, 427, 436, 443, 451, 478, 480, 509, 509, 542, 548, 569, 581, 652, 742, 815], "ζ = 1/4*": [54, 55, 95, 103, 109, 112, 116, 118, 123, 142, 145, 146, 167, 173, 178, 185, 190, 211, 244, 261, 292, 301, 311, 315, 338, 351, 389, 394, 400, 405, 412, 437, 452, 462, 465, 490, 505, 516, 544, 548, 566, 582, 672, 742, 816], "ζ = 1/2": [66, 68, 78, 88, 90, 95, 96, 127, 133, 148, 148, 150, 181, 188, 190, 190, 221, 225, 235, 238, 282, 289, 323, 334, 346, 347, 362, 372, 412, 413, 419, 435, 456, 458, 483, 485, 504, 520, 546, 548, 563, 583, 696, 737, 816]}}, "density_of_states": {"bin_width_cm-1": 50, "percent_of_modes": [0, 2, 20, 9, 9, 9, 10, 8, 6, 8, 10, 4, 0, 1, 2, 2, 1]}, "mean_frequency_cm-1": 334, "mean_frequency_by_element_cm-1": {"Sr": 134, "Cr": 320, "Ti": 307, "O": 406}, "debye_temperature_of_the_mean_frequency_K": 640, "widest_gap_cm-1": 28, "branch_groups": [{"branches": 42, "range_cm-1": [0, 602], "kinetic_energy_percent": {"O": 58, "Sr": 21, "Cr": 14}}, {"branches": 2, "range_cm-1": [630, 775], "kinetic_energy_percent": {"O": 94}}, {"branches": 1, "range_cm-1": [784, 820], "kinetic_energy_percent": {"O": 96}}], "zero_point_energy_meV_per_atom": 62.0, "vibrational_free_energy_meV_per_atom": {"50 K": 62, "100 K": 60, "200 K": 51, "298 K": 34, "600 K": -55, "1000 K": -229}, "vibrational_entropy_J_per_K_mol_atoms": {"50 K": 1.0, "100 K": 4.7, "200 K": 13.1, "298 K": 20.2, "600 K": 35.5, "1000 K": 47.7}, "isochoric_heat_capacity_J_per_K_mol_atoms": {"50 K": 2.8, "100 K": 8.3, "200 K": 15.9, "298 K": 19.7, "600 K": 23.3, "1000 K": 24.3}, "isochoric_specific_heat_at_298_K_J_per_g_K": 0.529, "mean_on_site_force_constant_N_per_m": {"Sr": 107, "Cr": 364, "Ti": 313, "O": 184}, "rms_displacement_along_one_axis_at_298_K_Å": {"Sr": 0.076, "Cr": 0.054, "Ti": 0.059, "O": 0.081}, "rms_displacement_along_one_axis_at_0_K_Å": {"Sr": 0.039, "Cr": 0.035, "Ti": 0.038, "O": 0.057}, "rms_displacement_by_axis_at_298_K_Å": {"Sr": {"a": 0.076, "b": 0.075, "c": 0.076}, "Cr": {"a": 0.056, "b": 0.053, "c": 0.054}, "Ti": {"a": 0.061, "b": 0.057, "c": 0.059}, "O": {"a": 0.082, "b": 0.081, "c": 0.081}}}, "structure": {"cell": {"a": 9.383, "b": 5.472, "c": 6.668, "beta": 90.81}, "sites": [["Sr", "2a", 0, 0, 0], ["Sr", "4c", 0.1675, 0.4999, 0.6682], ["Cr", "4c", 0.1659, 0.4982, 0.1635], ["Ti", "2b", 0, 0.0029, 0.5], ["O", "2a", 0, 0.5048, 0], ["O", "4c", 0.0819, 0.2468, 0.3309], ["O", "4c", 0.0834, 0.7431, 0.3303], ["O", "4c", 0.1717, 0.9982, 0.6692], ["O", "4c", 0.248, 0.2582, 0.0018]], "relaxed_in": "r²SCAN+U (U = 1 eV on Cr and 1.4 eV on Ti)", "starting_structure": "a calculated one from the Alexandria database"}, "ground_state": {"method": "r²SCAN+U", "program": "dft", "energy_above_hull_meV_per_atom": 17, "magnetic_order": "antiferromagnetic"}, "notes_on_the_results": {"notes": ["The optical frequencies at Γ are without the shift of the longitudinal modes, which takes none above the highest.", "The zone's boundary is listed only where a wave doubles the cell. The softest mode there has 100% of its kinetic energy on O. O moves furthest.", "The forces are those of its calculated antiferromagnetic order at 0 K.", "Its d or f orbitals are ordered, and how its modes split depends on which of their states the search found.", "The remaining notes are on the crystal's structure and ground state.", "The crystal's relaxation began in space group P-3m1 with 15 atoms in the primitive cell, and didn't keep that symmetry.", "In our tests on oxides of tetravalent or pentavalent Cr, so narrow a gap in r²SCAN with a U was typically a quarter of HSE06's. So it may be several times too narrow, though the only one that we could set against measurement was too wide."]}, "run_times": {"this_property": ["r²SCAN+U single point, 213 runs (spin-polarised): from 70 s (30 atoms, 144 k-points) to 6.7 min (60 atoms, 72 k-points) on 16 vCPUs, summing to 11 h.", "PBEsol+U single point, 2 runs (30 atoms, 36 k-points, spin-polarised): 45 to 50 s each on 4 vCPUs (AMD EPYC).", "PBEsol+U single point (30 atoms, 192 k-points, spin-polarised): 54 s on 16 vCPUs (AMD EPYC).", "PBEsol+U search for the lowest filling of the orbitals (30 atoms, 12 k-points, spin-polarised, light settings): 3.2 min on 4 vCPUs (AMD EPYC).", "PBEsol+U relaxation, 2 runs (30 atoms, spin-polarised): 62 s (135 k-points, 2 steps) and 65 s (60 k-points, 9 steps) on 16 vCPUs (AMD EPYC).", "PBEsol+U single point with band energies, 3 runs (30 atoms, 135 k-points, spin-polarised): from 49 s (bands at 15 k-points) to 85 s (bands at 112 k-points) on 16 vCPUs (AMD EPYC), summing to 3.4 min.", "PBEsol+U DFPT permittivity and Born charges with their ground state (30 atoms, 135 k-points, further k-points of its own for the field's response, spin-polarised): 5.6 min on 16 vCPUs (AMD EPYC).", "phonopy, phonon spectrum and thermal properties from given force constants (15 atoms): 5 s on 4 vCPUs (AMD EPYC).", "phonopy, phonon density of states from given force constants (15 atoms): 3 s on 4 vCPUs (AMD EPYC).", "phonopy, phonon dispersion from given force constants (15 atoms): 1 s on 4 vCPUs (AMD EPYC).", "Together these used 182 vCPU-hours."]}}